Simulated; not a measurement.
{"formula": "La4V5Si4O22", "space_group": "P-1", "property": "Bader charges", "method": {"name": "r²SCAN+U (U = 1 eV on V), with Bader's analysis of the density", "program": "our DFT code", "known_error": "In our tests on over 100 crystals, our DFT code's and VASP's mean charges of an element differed by 0.01 e in the median, and by about 0.3 e at most, in perchlorates, where our DFT code's match a calculation with all the electrons."}, "notes": ["Sites are numbered by element in the order of the structure's list, and are given only where an element's atoms differ by 0.05 e or more.", "A Bader charge is not an oxidation state: in a salt it's usually smaller, and in an alloy it also counts how the atoms share the space.", "Our own script averages the atoms' charges, and gives any maximum of the density on a bond between two like atoms of a non-metal or metalloid to those atoms.", "The remaining notes are on the crystal's structure and ground state.", "In our tests on oxides, the gap in r²SCAN with a U missed measured ones by 0.5 eV on average, and was about as often too wide as too narrow.", "r²SCAN+U can choose the wrong magnetic order, or give one to a crystal that really has none.", "With a U, an order of the d orbitals can distort a crystal far more than it really does."], "caution": "The crystal's structure or ground state is in some doubt; see the notes after the results.", "values": {"mean_charges_e": {"La": 2.23, "V": 2.02, "Si": 3.33, "O": -1.47}, "charges_of_unlike_sites_e": {"V1": 1.98, "V2": 2.04, "V3": 1.99, "V4": 2.1, "V5": 1.98, "O1": -1.54, "O2": -1.54, "O3": -1.27, "O4": -1.56, "O5": -1.29, "O6": -1.7, "O7": -1.29, "O8": -1.59, "O9": -1.57, "O10": -1.26, "O11": -1.56}, "mean_basin_volumes_Å3": {"La": 17.7, "V": 7.7, "Si": 2.7, "O": 13.5}}, "structure": {"cell": {"a": 5.643, "b": 7.293, "c": 11.143, "alpha": 80.27, "beta": 89.89, "gamma": 67.6}, "sites": [["La", "2i", 0.1386, 0.714, 0.2578], ["La", "2i", 0.4241, 0.1439, 0.2521], ["V", "1a", 0, 0, 0], ["V", "1b", 0, 0, 0.5], ["V", "1c", 0, 0.5, 0], ["V", "1d", 0.5, 0, 0], ["V", "1e", 0.5, 0.5, 0], ["Si", "2i", 0.2024, 0.5918, 0.7306], ["Si", "2i", 0.3621, 0.2771, 0.5431], ["O", "2i", 0.0127, 0.4487, 0.1837], ["O", "2i", 0.0777, 0.8202, 0.6593], ["O", "2i", 0.1503, 0.6991, 0.0139], ["O", "2i", 0.1991, 0.1334, 0.5808], ["O", "2i", 0.2363, 0.0431, 0.8705], ["O", "2i", 0.2629, 0.4317, 0.6392], ["O", "2i", 0.2752, 0.9577, 0.1279], ["O", "2i", 0.3169, 0.3805, 0.4032], ["O", "2i", 0.3358, 0.8541, 0.4117], ["O", "2i", 0.361, 0.2879, 0.0197], ["O", "2i", 0.4627, 0.5489, 0.8105]], "relaxed_in": "r²SCAN+U (U = 1 eV on V)", "starting_structure": "a calculated one from the Materials Project"}, "ground_state": {"method": "r²SCAN+U", "program": "our DFT code", "energy_above_hull_meV_per_atom": 0, "magnetic_order": "ferromagnetic", "kind_of_order_is_decided_in_this_method": false}, "notes_on_the_results": {"notes": ["The remaining notes are on the crystal's structure and ground state.", "The crystal's relaxation began in space group C2/m with 35 atoms in the primitive cell, and didn't keep that symmetry.", "The magnetic order is undecided, since the lowest states are too close to rank with confidence."]}, "run_times": {"this_property": ["Our DFT code, r²SCAN+U single point with Bader charges (35 atoms, 120 k-points, spin-polarised): 3.0 min on 16 vCPUs (AMD EPYC)."]}}